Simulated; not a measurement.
{"formula": "Y2IrPdC", "space_group": "P4/mmm", "property": "orbital make-up of the electronic states", "method": {"name": "r²SCAN, with Löwdin's projections of the states", "program": "our DFT code", "known_error": "In our tests on 61 crystals, our DFT code and VASP agreed within 0.05 eV on a centre and 1 point on a share nine times in ten, but another choice of orbitals often changes a share by 10 to 60% of itself, and typically moves a centre by 0.1 eV, or by 0.3 for an early metal's d and 0.7 for a metal's p."}, "notes": ["Our DFT code projects the states on free atoms' orbitals, made orthogonal by Löwdin's method, and our own script averages over energy, so counts and shares are approximate.", "A shell's centre is the mean energy of the middle 80% of its filled states, over all its element's atoms, and its marks are the means around their 10% and 90% points. Its count includes its share of the bonds, so a formally empty shell has one too.", "Energies are from the Fermi level, and states are counted down to −12 eV, or −17 for Y 4d and C 2p. A shell may have gaps between its marks, so its centre is a mean and needn't be a level. Weight in a distant band can pull a mark far out, and the centre too.", "Densities of states are of both spins, and are converged to about 5%, except beside narrow peaks and in dips. Those at the Fermi level are averaged over about 0.1 eV, so beside a steep edge they take in its tail.", "The rest of the states lies in shells that aren't named, such as most elements' outer s, or in no orbital, as between the atoms. Most metals' empty p shells aren't projected on, so their neighbours' counts and shares take in part of that weight.", "The d shell of Y is wide enough to take in part of the neighbours' states, so its weight in the filled states and at the Fermi level can be too high.", "These states are calculated without spin–orbit coupling, which would split Ir 5d."], "values": {"filled_shells": {"Y 4d": {"electrons_per_atom": 1.9, "centre_eV": -2.63, "lower_mark_eV": -6.4, "upper_mark_eV": -0.5}, "Ir 5d": {"electrons_per_atom": 7.5, "centre_eV": -3.26, "lower_mark_eV": -5.7, "upper_mark_eV": -1.4}, "Pd 4d": {"electrons_per_atom": 9.4, "centre_eV": -2.71, "lower_mark_eV": -3.4, "upper_mark_eV": -1.7}, "C 2p": {"electrons_per_atom": 3.3, "centre_eV": -4.1, "lower_mark_eV": -6.7, "upper_mark_eV": -1.2}}, "states_at_the_fermi_level_per_eV_per_atom": 0.37, "mean_states_per_eV_per_atom_in_ranges_from_the_fermi_level": {"−1.5 to 0 eV": 0.48, "−0.3 to 0 eV": 0.41, "0 to 0.3 eV": 0.37, "0 to 1.5 eV": 0.45}, "shares_at_the_fermi_level_percent": {"Y 4d": 44, "Ir 5d": 18, "Pd 4d": 10, "C 2p": 9, "the rest": 18}, "states_at_the_fermi_level_per_eV_per_atom_of_its_element": {"Y 4d": 0.41, "Ir 5d": 0.34, "Pd 4d": 0.19, "C 2p": 0.17}}, "structure": {"cell": {"a": 4.978, "c": 3.809}, "sites": [["Y", "2e", 0, 0.5, 0.5], ["Ir", "1a", 0, 0, 0], ["Pd", "1c", 0.5, 0.5, 0], ["C", "1b", 0, 0, 0.5]], "relaxed_in": "r²SCAN", "starting_structure": "a calculated one from the Alexandria database"}, "ground_state": {"method": "r²SCAN", "program": "our DFT code", "energy_above_hull_meV_per_atom": 13, "magnetic_order": "none"}, "notes_on_the_results": {"notes": ["Within 1.5 eV of the Fermi level the density of states, per eV and atom and averaged over about 0.1 eV, is highest (0.89) at the upper end of that range. Within 1.5 eV of the Fermi level it is lowest (0.30) at +0.80 eV."]}, "run_times": {"this_property": ["Our DFT code, r²SCAN single point with density of states (5 atoms, 441 k-points, 2,873-point k-mesh for the density of states): 20 s on 4 vCPUs (AMD EPYC)."]}}